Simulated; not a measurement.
{"series": "Mo through openings in monolayer 1H-MoSe₂", "what_changes": "the opening", "about": "These values are gathered from the members' own records, and the series may have further members that aren't given here. A pair of members is compared in the methods that have both. The methods disagree on it if two put it in opposite orders, each by more than any stated margin, and it's otherwise too close to tell if one is within that margin. Signs are counted likewise. A percentage is null where the mean size is within the margin. Agreement between methods doesn't show that they're right.", "quantities": [{"quantity": "the barrier for one neutral atom to pass through, from where it lands on the upper face (0 where it falls into the opening; a low one can hide a deep trap, as it leaves out the energy to get away), in eV"}, {"quantity": "the atom's binding energy in the deepest minimum that was found at the opening with the sheet's atoms in their places, from the free atom (positive where it binds), in eV", "methods_and_checks": ["Plane-wave PAW DFT in our DFT code, on a neutral, free-standing sheet. r²SCAN+rVV10 (in TaS₂ and NbS₂, rev-vdW-DF2) relaxed the minima and paths, which the learned potential PET-MAD-S 1.6 proposed, and the other functionals are single points at its structures. The barriers are unchecked, as we found no measured one for a metal's passage through a known opening. Against related measurements, mostly on supported sheets or bulk crystals, r²SCAN+rVV10 missed two of our marks. Taking a top under the free atom's energy plus 0.3 eV as passable, it gave 4 of 5 reported outcomes (3 of them inferred with DFT's help), but not the only one that was blocked, Au at bilayer silica. For K on graphene it gave a binding 46% (0.46 eV) stronger, and a height just over 7% lower, than those on graphite, against marks of 25% and 7%. It met our marks on 6 bond lengths in graphene's holes (1.2% off on average; 4 are EXAFS fits of N-doped carbon powders) and on adatoms' sites and magnetism (5 of 6 right, but not Co's site). The search can miss a lower path or minimum. A second one, with other random starts and twice the effort, moved 5 of 58 random cases' barriers by over 0.1 eV: one down by 0.4 eV (53%), and four up by 8 to 14%. Another learned potential led DFT to a barrier over 0.1 eV lower in 2 of 27 (by 4 to 5%), and to such a deeper minimum in 1 of 28 (by 7% of its binding). Cells about twice as large moved 10 barriers by 0.05 eV on average (1.5% of their mean, but 45% of the smallest), and their binding energies by up to 7%, though the cases that depend most on the k-mesh weren't among them. In 4 cases VASP, on the same structures, differed by up to 0.02 eV in the barrier (at most 8%) and up to 0.13 eV in the binding energy (29% of that one)."], "members": [{"member": "O in place of one Se of the upper face", "r²SCAN+rVV10": 2.52, "HSE06+rVV10": 2.59, "rev-vdW-DF2": 3.26, "RPBE": 2.06}, {"member": "no defect", "note": "In r²SCAN+rVV10 a minimum with an atom of the sheet out of its place lies 0.95 eV deeper. In its deepest minimum the guest has opened a bond of the sheet, and pushed one Mo 1.5 Å from its site. That minimum still counts, as each atom keeps at least half of its bonds.", "r²SCAN+rVV10": 1.46, "HSE06+rVV10": 2.09, "rev-vdW-DF2": 2.22, "RPBE": 0.83}, {"member": "one Mo vacancy", "r²SCAN+rVV10": 12.13, "HSE06+rVV10": 12.6, "rev-vdW-DF2": 12.64, "RPBE": 11.39}, {"member": "one Se vacancy in the upper face", "note": "The top is a crossing of two electronic states, and not a smooth saddle. Other functionals would put that crossing elsewhere, so their single points there are probably too low.", "r²SCAN+rVV10": 3.76, "HSE06+rVV10": 3.96, "rev-vdW-DF2": 4.31, "RPBE": 3.22}, {"member": "two Se vacancies, one in each face and as close as they can be", "r²SCAN+rVV10": 3.83, "HSE06+rVV10": 4.03, "rev-vdW-DF2": 4.64, "RPBE": 3.42}, {"member": "a vacancy of one Mo and three of its Se neighbours (cut from the upper face)", "r²SCAN+rVV10": 6.43, "HSE06+rVV10": 6.47, "rev-vdW-DF2": 7.13, "RPBE": 6.07}, {"member": "two neighbouring empty Se columns", "r²SCAN+rVV10": 4.83, "HSE06+rVV10": 4.81, "rev-vdW-DF2": 5.64, "RPBE": 4.46}, {"member": "a vacancy of one Mo and all its six Se neighbours", "note": "In its deepest minimum the guest has opened a bond of the sheet, and pushed one Se 2.2 Å from its site. That minimum still counts, as each atom keeps at least half of its bonds. ", "r²SCAN+rVV10": 6.86, "HSE06+rVV10": 6.43, "rev-vdW-DF2": 7.46, "RPBE": 6.79}], "agreement": {"margin": 0.1, "all methods": {"on_each_member's_sign": {"agree": 8, "disagree": 0}, "on_each_pair's_order": {"agree": 26, "disagree": 0, "too_close_to_tell": 2}}, "HSE06+rVV10 against r²SCAN+rVV10": {"on_each_member's_sign": {"agree": 8, "disagree": 0}, "on_each_pair's_order": {"agree": 26, "disagree": 0, "too_close_to_tell": 2}, "mean_difference": 0.145, "mean_absolute_difference_as_percent_of_the_mean_size": 4.9, "mean_absolute_difference_in_changes_between_members_as_percent_of_their_mean_size": 9.9}, "rev-vdW-DF2 against r²SCAN+rVV10": {"on_each_member's_sign": {"agree": 8, "disagree": 0}, "on_each_pair's_order": {"agree": 27, "disagree": 0, "too_close_to_tell": 1}, "mean_difference": 0.685, "mean_absolute_difference_as_percent_of_the_mean_size": 13.1, "mean_absolute_difference_in_changes_between_members_as_percent_of_their_mean_size": 3.7}, "RPBE against r²SCAN+rVV10": {"on_each_member's_sign": {"agree": 8, "disagree": 0}, "on_each_pair's_order": {"agree": 27, "disagree": 0, "too_close_to_tell": 1}, "mean_difference": -0.447, "mean_absolute_difference_as_percent_of_the_mean_size": 8.6, "mean_absolute_difference_in_changes_between_members_as_percent_of_their_mean_size": 6.3}}}]}